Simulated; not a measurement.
{"formula": "Gd2BiAuO6", "space_group": "P-1", "property": "refractive index and optical absorption", "method": {"name": "r²SCAN by independent particles, moved to HSE06's gap, without excitons, local fields, phonons or spin–orbit coupling", "program": "dft", "known_error": "We have no test on magnets, and in our tests on 54 other crystals with direct gaps over 1.2 eV, it missed the refractive index measured below the gap by 3% on average."}, "notes": ["In a magnet one shift for all transitions is crude, and those within an ion's own shell, which colour many such crystals, are missing. If p, d or f levels of Bi and Au form a band edge, spin–orbit coupling mixes them, which can brighten a weak or forbidden transition, though not one that parity forbids, and can shrink the spread between polarisations. r²SCAN misplaces the f levels of Gd, so the transitions from or to them are unreliable.", "The onsets share the error of HSE06's gap. In our tests on 150 semiconductors to which it gave 1 to 4 eV, HSE06 missed the measured gap by 0.3 eV on average, and was up to about 1 eV too narrow in ionic ones.", "The remaining notes are on the crystal's structure and ground state.", "r²SCAN can choose the wrong magnetic order, or give one to a crystal that really has none."], "structure": {"cell": {"a": 3.69, "b": 5.631, "c": 7.133, "alpha": 89.87, "beta": 103.03, "gamma": 91.55}, "sites": [["Gd", "2i", 0.389, 0.4716, 0.732], ["Bi", "1a", 0, 0, 0], ["Au", "1b", 0, 0, 0.5], ["O", "2i", 0.1295, 0.7948, 0.297], ["O", "2i", 0.1585, 0.3088, 0.3917], ["O", "2i", 0.477, 0.7359, 0.9755]], "relaxed_in": "r²SCAN", "starting_structure": "a calculated one, made by putting other elements into a structure from the Materials Project or the Crystallography Open Database and relaxing it with the learned potential PET-OMat"}, "values": {"refractive_index_at_long_wavelengths": 2.36, "electronic_permittivity": 5.56, "refractive_index_at_589_nm": 2.58, "refractive_index_at_589_nm_by_polarisation": {"at 36° from a": 2.27, "at 40° from c": 2.5, "at 32° from b": 2.92}, "birefringence_at_long_wavelengths": 0.349, "birefringence_at_589_nm": 0.655, "abbe_number": null, "onset_of_direct_absorption_at_1_per_μm_eV": 2.21, "onset_above_band_gap_eV": 0.5, "onset_of_direct_absorption_at_10_per_μm_eV": 3.89, "direct_absorption_at_589_nm_per_μm": 0.011, "efficiency_of_an_ideal_solar_cell_0.5_μm_thick_by_direct_absorption_percent": 13.5}, "ground_state": {"method": "r²SCAN", "program": "dft", "energy_above_hull_meV_per_atom": 35, "magnetic_order": "antiferromagnetic"}, "notes_on_the_results": {"notes": ["Every transition is moved up by 0.75 eV, which makes the least direct gap 1.79 eV, as in HSE06. The band gap in HSE06 is 1.71 eV, and without phonons nothing is absorbed between the two.", "The transition across r²SCAN's least direct gap is forbidden or nearly so: its Kane energy 2|p|²/m is under 0.01 eV. The first transition at that point whose mean Kane energy is 1 eV or more lies 2.16 eV higher.", "Direct absorption that is under 1 per μm, but can still matter in a thick piece, begins at the least direct gap of 1.79 eV.", "Some polarisation reaches 1 per μm at 2.19 eV, and at 3.20 eV all of them do, a spread of 1.00 eV. The first polarisation lies at 41° from c and the last at 39° from a, 81° apart.", "Up to 9 eV, the mean ε₂, smoothed by 0.1 eV, has peaks of 1.4 at 2.5 eV, 4.0 at 4.9 eV and 6.6 at 6.6 eV.", "Light of 589 nm lies above the direct gap, so the index there is the real part of a complex one, which we haven't tested and which can change fast with the wavelength. The mean index doesn't rise from 656 nm to 486, where it is 2.50 and 2.45, so it has no Abbe number.", "Sunlight (AM1.5G) offers 22.2 mA/cm² above the band gap of 1.71 eV, of which a film 500 nm thick on a mirror, with no reflection at its front, absorbs 10.5 by direct transitions. With only the radiative loss of a perfect absorber with that gap, a film's efficiency would be 13.5%.", "The remaining notes are on the crystal's structure and ground state.", "At its size, the gap in r²SCAN is typically 20 to 40% too narrow, by our tests, and can be under half the real one."]}, "run_times": {"this_property": ["HSE06 single point with band energies (20 atoms, 24 k-points, bands at 2 k-points, spin-polarised): 67 s on 16 vCPUs (Intel Xeon).", "r²SCAN single point with independent-particle optics (20 atoms, 128 k-points, 216 bands, k·p interpolation between the k-points, spin-polarised): 6.5 min on 16 vCPUs (Intel Xeon).", "r²SCAN single point with independent-particle optics (20 atoms, 128 k-points, 1 k-point for the optics, 75 empty bands, spin-polarised): 44 s on 16 vCPUs (AMD EPYC).", "Together these used 2.2 vCPU-hours."]}}